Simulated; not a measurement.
{"subject": "Segregation of S in place of Si to the coincidence interface of tetragonal MoSi2(110) with Ti-terminated TiN(111)", "series": ["Guests in place of Si at the coincidence interface of tetragonal MoSi2(110) with Ti-terminated TiN(111), in which the guest changes", "S in place of Si at the interfaces of MoSi2 (C11b), in which the other material or the faces that meet changes"], "method": "Plane-wave PAW r²SCAN, at a cutoff of 510 eV, with no spin–orbit coupling, zero-point energy or entropy. The periodic cell has 135 sites and one guest for every 0.71 nm² of the interface, 9.0 Å from its images. Its size is fixed, and its second interface, whose atoms are held, is 13.6 Å away across the MoSi2. The learned potential PET-MAD proposed forms at the interface from 63 starts. r²SCAN relaxed 6 of those forms, mostly the likeliest to be lowest. The perfect crystal, in a cell of 81 sites, was searched likewise. Throughout, the perfect crystal included, the guest replaces one Si atom. It may prefer another sort of site, which isn't compared here. A guest beside a vacancy wasn't tried, and a large one may lie lower there. Nor was it tried on the sites of the TiN or inside that, where it may lie lower. Relaxations ran to 0.015 eV/Å, looser than the program's default, on 6 k-points with a Gaussian smearing of 0.25 eV. Each energy is a single point on 35 k-points, at a smearing of 0.15 eV, with a search for lower electronic states, extrapolated to no smearing. In those the program solves a few k-points and interpolates to the rest, which isn't its default, and the search's trials take a coarser mesh. The other cells' meshes are about as dense. The other methods are such single points on r²SCAN's lowest structures, scaled to their own volume of MoSi2: PBEsol (480 eV, lengths × 0.9978) and RPBE (480 eV, lengths × 1.0101). Neighbours are an element's atoms up to 1.25 times as far as its nearest. A segregation energy is a form's energy less that of the guest's lowest form in the perfect crystal, so a negative one means that the interface binds it. The perfect crystal's lowest form was also relaxed in r²SCAN in a cell of 432 sites. That changes its lowest energy by -0.15 eV in r²SCAN, -0.11 eV in PBEsol and -0.08 eV in RPBE, and the segregation energies count from there. Whether the guest would dissolve or precipitate isn't tested.", "known_errors": "In our tests on 6 cases at interfaces, twice the area moved the lowest segregation energy by 0.04 eV on average (8% of the mean size, and at most 0.11 eV), and the change in the work of separation by 0.07 eV on average (8% of the mean size, and at most 0.18 eV). Harder searches on other potentials found a form over 0.05 eV lower, in the bulk or at the interface, in none of 20 random cases, and on the faces in 4 of 20. None of those tests had a compound wire or SiO2. In MoSi2 and WSi2 a defect's energy can converge slowly with the cell's size. So a weak binding's sign may differ at a lower coverage. ", "lab_check": "Too few measurements could be compared to pass or fail our segregation energies at interfaces. Against the only one, a loosely measured enthalpy at Al's interface with Al₂O₃, r²SCAN bound the guest too weakly, by 57% of the measured size.", "clean_interface": {"method": "r²SCAN", "surface_cells_of_wire_and_partner": [4, 9], "angle_between_their_shortest_lattice_vectors_deg": 0.1, "wire_strain_percent": 0, "partner_principal_strains_percent": [0.9, 0.6], "wire_thickness_A": 13.6, "partner_thickness_A": 9.6, "wire_atoms_in_a_full_layer": 12, "wire_atoms_added_at_the_interface": 0, "wires_outer_layers": [{"atoms": 12, "spacing_from_the_partners_first_layer_A": 2.34}], "pairs_across_the_interface": {"Mo-N": {"shortest_A": 3.6}, "Mo-Ti": {"shortest_A": 2.52, "within_3.77_A": {"pairs_per_nm2": 24.0, "mean_A": 3.26}}, "Si-N": {"shortest_A": 3.49}, "Si-Ti": {"shortest_A": 2.47, "within_3.25_A": {"pairs_per_nm2": 19.8, "mean_A": 2.66}}}, "work_of_separation_J_m2": 4.33, "work_of_parting_one_layer_within_the_wire_J_m2": 3.93, "found_by": "learned potentials' searches over translations and the number of the wire's formula units, with the lowest forms relaxed in r²SCAN. The orientation and termination were chosen, and the interface was kept sharp."}, "in_the_perfect_crystal": [{"form": "in place of Si", "r²SCAN": {"site_without_the_guest": {"neighbours": "9 Si at a mean 2.88 Å and 5 Mo at a mean 2.60 Å", "Voronoi_volume_A3": 13.4}, "guest_to_neighbours_A": {"Mo": [2.54, 2.54, 2.54, 2.54, 2.64], "Si": [2.62, 2.72, 2.72, 2.72, 2.72, 3.22, 3.22, 3.22, 3.22]}, "guest_Voronoi_volume_A3": 13.6, "largest_move_of_the_host_A": 0.09, "guest_Bader_charge_e": -0.89, "guest_Hirshfeld_moment_muB": 0.0}, "PBEsol": {"guest_Hirshfeld_moment_muB": 0.0}, "RPBE": {"guest_Hirshfeld_moment_muB": 0.0}}], "at_the_interface": [{"form": "in place of Si, 1.4 Å from the plane", "such_places_per_nm2": 1.41, "r²SCAN": {"site_without_the_guest": {"neighbours": "4 Mo at a mean 2.57 Å, 6 Si at a mean 2.72 Å and 1 Ti at a mean 2.47 Å", "Voronoi_volume_A3": 13.1}, "guest_to_neighbours_A": {"Ti": [2.36], "Mo": [2.46, 2.55, 2.58, 2.58], "Si": [2.61, 2.66, 2.66, 2.69, 3.14, 3.14]}, "guest_Voronoi_volume_A3": 13.3, "largest_move_of_the_host_A": 0.11, "guest_Bader_charge_e": -1.06, "guest_Hirshfeld_moment_muB": 0.0, "segregation_energy_eV": -1.25}, "PBEsol": {"guest_Hirshfeld_moment_muB": 0.0}, "RPBE": {"guest_Hirshfeld_moment_muB": 0.0}}, {"form": "in place of Si, 1.4 Å from the plane (the tightest site)", "such_places_per_nm2": 1.41, "r²SCAN": {"site_without_the_guest": {"neighbours": "4 Mo at a mean 2.58 Å, 6 Si at a mean 2.70 Å and 1 Ti at a mean 2.47 Å", "Voronoi_volume_A3": 12.9}, "guest_to_neighbours_A": {"Ti": [2.35], "Mo": [2.44, 2.58, 2.59, 2.59], "Si": [2.6, 2.64, 2.64, 2.66, 3.13, 3.13]}, "guest_Voronoi_volume_A3": 13.2, "largest_move_of_the_host_A": 0.12, "guest_Bader_charge_e": -1.07, "guest_Hirshfeld_moment_muB": 0.0, "segregation_energy_eV": -1.08}}, {"form": "in place of Si, 0.5 Å from the plane", "such_places_per_nm2": 2.82, "r²SCAN": {"site_without_the_guest": {"neighbours": "4 Si at a mean 2.64 Å, 4 Mo at a mean 2.63 Å and 3 Ti at a mean 2.89 Å", "Voronoi_volume_A3": 14.1}, "guest_off_that_site_A": 0.87, "guest_to_neighbours_A": {"Si": [2.27], "Ti": [2.38, 2.4, 2.49], "Mo": [2.44, 2.44]}, "guest_Voronoi_volume_A3": 14.4, "largest_move_of_the_host_A": 0.23, "guest_Bader_charge_e": -1.41, "guest_Hirshfeld_moment_muB": 0.0, "segregation_energy_eV": -0.82}}, {"form": "in place of Si, 1.1 Å from the plane", "such_places_per_nm2": 2.82, "r²SCAN": {"site_without_the_guest": {"neighbours": "4 Mo at a mean 2.62 Å, 5 Si at a mean 2.76 Å, 2 Ti at a mean 2.71 Å and 3 N at a mean 3.94 Å", "Voronoi_volume_A3": 14.2}, "guest_to_neighbours_A": {"Ti": [2.5, 2.51], "Mo": [2.52, 2.56, 2.57, 2.95], "Si": [2.67, 2.72, 2.77, 2.93], "N": [3.27, 4.0, 4.02]}, "guest_Voronoi_volume_A3": 14.3, "largest_move_of_the_host_A": 0.16, "guest_Bader_charge_e": -1.1, "guest_Hirshfeld_moment_muB": 0.0, "segregation_energy_eV": -0.62}}, {"form": "in place of Si, 1.1 Å from the plane (the roomiest site)", "such_places_per_nm2": 1.41, "r²SCAN": {"site_without_the_guest": {"neighbours": "4 Mo at a mean 2.62 Å, 6 Si at a mean 2.85 Å, 3 Ti at a mean 2.91 Å and 3 N at a mean 3.94 Å", "Voronoi_volume_A3": 14.2}, "guest_off_that_site_A": 0.38, "guest_to_neighbours_A": {"Ti": [2.48, 2.49], "Mo": [2.61, 2.61, 2.61, 3.13], "Si": [2.71, 2.71, 2.81, 2.97], "N": [3.24, 3.81, 3.81]}, "guest_Voronoi_volume_A3": 14.8, "largest_move_of_the_host_A": 0.11, "guest_Bader_charge_e": -1.12, "guest_Hirshfeld_moment_muB": 0.0, "segregation_energy_eV": -0.59}}, {"form": "in place of Si, 1.1 Å from the plane", "such_places_per_nm2": 1.41, "r²SCAN": {"site_without_the_guest": {"neighbours": "4 Si at a mean 2.66 Å, 4 Mo at a mean 2.63 Å and 3 Ti at a mean 2.88 Å", "Voronoi_volume_A3": 14.2}, "guest_off_that_site_A": 0.34, "guest_to_neighbours_A": {"Ti": [2.48, 2.48], "Mo": [2.58, 2.58, 2.68, 3.1], "Si": [2.72, 2.72, 2.75, 3.0], "N": [3.22, 3.87, 3.87]}, "guest_Voronoi_volume_A3": 14.7, "largest_move_of_the_host_A": 0.11, "guest_Bader_charge_e": -1.11, "guest_Hirshfeld_moment_muB": 0.0, "segregation_energy_eV": -0.54}}], "lowest_form": {"segregation_energy_eV": {"r²SCAN": -1.25, "PBEsol": -1.19, "RPBE": -1.18}, "agreement": "The methods agree on the sign. In r²SCAN, PBEsol and RPBE the interface binds the guest. They span 0.07 eV, or 6% of the largest."}, "cohesion": {"method": "The cell is parted between its two materials by 13 Å of vacuum, with a dipole correction, and relaxed. The change in the work of separation is the guest's energy on the faces less that in its lowest form at the interface (Rice and Wang's measure), so a positive one strengthens it and a negative one embrittles it. This is ideal brittle parting, with no plasticity, and it matters only as far as the guest gathers there. r²SCAN relaxed 3 forms on the faces, all but one from the potential. The two materials stay joined at the cell's second interface.", "lab_check": "This sort missed its lab check, of the sign of a guest's effect on adhesion. With the guest in the lowest form that counted on either face, r²SCAN (in some cases r²SCAN+rVV10) had the right sign in 12 of 13 cases where it lowers a measured adhesion, and in 6 of 11 where it raises one (3 of 11 before we found values on oxides' faces unsound, and stopped counting them). With the guest kept on the wire's face those were 9 of 13 and 9 of 11. Most of the measurements are loose, and a bare face can be far more reactive than a real one.", "doubts": ["Some of these results are doubtful; see the notes after them."], "with_the_guest_on_the_face_of_the_wire": {"form": "1.2 Å beyond the outermost plane of the face of MoSi2, with one Si site left empty 1.7 Å away", "r²SCAN": {"site_without_the_guest": {"neighbours": "4 Si at a mean 2.61 Å and 4 Mo at a mean 2.61 Å"}, "guest_off_that_site_A": 1.71, "guest_to_neighbours_A": {"Si": [2.1], "Mo": [2.56, 2.6]}, "largest_move_of_the_host_A": 0.26, "guest_Bader_charge_e": -1.2, "guest_Hirshfeld_moment_muB": 0.0, "change_in_work_function_eV": 0.33, "segregation_energy_eV": -2.69}, "PBEsol": {"guest_Hirshfeld_moment_muB": 0.0}, "RPBE": {"guest_Hirshfeld_moment_muB": 0.0}, "change_in_work_of_separation_eV_per_guest": {"r²SCAN": -1.44, "PBEsol": -0.84, "RPBE": -1.39}, "at_this_coverage": {"r²SCAN": {"J_m2": -0.33, "percent_of_the_clean_work": -7.5}}, "agreement": "The methods agree on the sign. In r²SCAN, PBEsol and RPBE it lowers the work of this parting, which isn't the easiest. They span 0.60 eV, or 42% of the largest."}, "with_the_guest_on_the_face_of_the_other_material": {"form": "1.7 Å beyond the outermost plane of the face of TiN, with one Si site left empty on the other face", "r²SCAN": {"site_without_the_guest": {"neighbours": "4 Si at a mean 2.61 Å and 4 Mo at a mean 2.61 Å"}, "guest_to_neighbours_A": {"Ti": [2.43, 2.43, 2.43], "N": [3.31, 3.32, 3.32]}, "largest_move_of_the_host_A": 0.07, "guest_Bader_charge_e": -1.21, "guest_Hirshfeld_moment_muB": 0.1, "change_in_work_function_eV": 0.16, "segregation_energy_eV": -4.25}, "PBEsol": {"guest_Hirshfeld_moment_muB": 0.04}, "RPBE": {"guest_Hirshfeld_moment_muB": 0.07}, "change_in_work_of_separation_eV_per_guest": {"r²SCAN": -3.0, "PBEsol": -2.25, "RPBE": -2.88}, "at_this_coverage": {"r²SCAN": {"J_m2": -0.68, "percent_of_the_clean_work": -15.7}}, "agreement": "The methods agree on the sign. In r²SCAN, PBEsol and RPBE it lowers the work of separation of the interface. They span 0.75 eV, or 25% of the largest."}, "notes_on_the_results": {"doubts": ["In r²SCAN, PBEsol and RPBE, on the faces, the cell without the guest is magnetic, and the guest can change its moments.", "The clean MoSi2 parts more easily within itself, so this isn't where the joint would break, and its own atoms may also gain by staying on the other face."]}}, "structure": {"about": "The lowest form at the interface, relaxed in r²SCAN, in Å, from the guest outwards. The interface is normal to z.", "cell": [[9.035, 0.0, 0.0], [4.496, 7.837, 0.0], [1.122, 0.65, 23.159]], "atoms": "S 0.00 0.00 0.00; Ti -0.05 -0.03 2.36; Mo -1.12 -0.65 -2.09; Mo 2.21 1.28 0.04; Mo -2.24 1.28 0.06; Mo 0.00 -2.58 0.06; Si 1.15 0.67 -2.24; Si 0.01 2.65 0.20; Si 2.30 -1.32 0.20; Si -2.32 -1.35 0.20; Si -1.15 1.98 -2.15; Si 1.14 -1.98 -2.15; Ti -1.50 2.63 2.44; Ti 1.54 -2.61 2.44; Ti 3.01 -0.03 2.48; Ti -3.04 -0.03 2.44; Ti -1.54 -2.62 2.44; Ti 1.47 2.62 2.48; N -0.02 1.72 3.59; N 1.49 -0.87 3.59; N -1.52 -0.88 3.59; Si -3.38 0.65 -2.13; Si -1.12 -3.26 -2.12; Mo 1.12 3.26 -2.12; Mo 3.39 -0.66 -2.12; Si -0.03 -0.02 -4.42; Si -3.40 -1.97 -2.09; Si 3.35 1.94 -2.21; Si 2.30 3.83 0.24; Si 4.47 0.09 0.24; N 3.00 1.74 3.57; N -3.03 1.73 3.57; N 0.00 -3.49 3.57; Ti -1.52 0.87 4.75; Ti 0.00 -1.75 4.75; Ti 1.49 0.86 4.77; Mo -2.26 1.30 -4.40; Mo 0.00 -2.61 -4.40; Si -2.25 -1.30 -4.41; Si 0.00 2.62 -4.40; Si 2.28 -1.30 -4.40; Mo 2.25 1.30 -4.42; Si 4.48 2.59 -0.13; Mo -4.53 -2.62 0.14; Ti 4.51 2.61 2.33; Ti -4.52 -2.62 2.67; N -4.52 -0.86 3.64; N -3.00 -3.50 3.64; Ti -0.02 3.46 4.84; Ti 2.99 -1.74 4.84; Ti -3.00 -1.74 4.84; N -0.01 -0.01 6.00; Si -4.53 -0.01 -4.40; Si -2.27 -3.92 -4.40; Ti 4.50 0.86 4.80; Ti 2.99 3.47 4.80; N 1.51 2.61 6.04; N 3.01 0.01 6.04; N -1.54 2.61 6.04; N 1.49 -2.64 6.04; N -1.50 -2.63 6.04; N -3.03 0.01 6.04; Si 1.12 0.65 -6.67; Mo -1.13 -0.66 -6.67; Mo -4.51 -2.61 -4.39; Si -5.63 -3.26 -2.08; Si 4.52 2.62 -4.41; Mo 5.64 3.27 -2.16; Si -1.15 1.94 -6.68; Si 1.11 -1.96 -6.68; Ti 1.51 -0.88 7.24; Ti -0.01 1.75 7.24; Ti -1.53 -0.89 7.25; Mo 1.12 3.26 -6.66; Mo 3.39 -0.66 -6.66; Si -3.38 0.65 -6.68; Si -1.11 -3.25 -6.68; Si 6.66 3.86 0.23; Si 3.36 1.95 -6.67; Si -3.39 -1.97 -6.66; N -6.04 -3.50 3.65; N 4.50 2.61 6.04; N -4.52 -2.62 6.08; Ti 2.99 1.73 7.29; Ti -3.03 1.74 7.28; Ti 0.00 -3.49 7.28; Ti 6.00 3.48 4.79; N 1.51 0.87 8.44; N -1.54 0.87 8.44; N -0.01 -1.77 8.44; Ti -4.53 -0.88 7.34; Ti -3.02 -3.49 7.34; Si -6.77 -3.92 -4.41; Si -0.01 -0.01 -9.01; N -0.02 3.47 8.50; N 3.00 -1.74 8.50; N -3.01 -1.74 8.50; Mo 2.24 1.29 -8.91; Si -5.62 -3.26 -6.66; Mo 5.64 3.26 -6.66; Mo -2.26 1.30 -8.95; Mo 0.00 -2.61 -8.95; Si -0.01 2.61 -8.95; Si 2.26 -1.31 -8.95; Si -2.25 -1.30 -9.00; Ti -0.01 -0.01 9.41; N 2.99 3.48 8.51; N 4.51 0.86 8.51; Si -4.52 -0.01 -8.95; Si -2.26 -3.92 -8.95; Ti -1.51 2.59 9.61; Ti 1.49 -2.60 9.61; Ti 1.47 2.58 9.65; Ti 2.97 -0.01 9.65; Ti -6.01 -3.48 7.32; Ti -2.99 -0.01 9.65; Ti -1.50 -2.59 9.65; Si 4.53 2.62 -8.88; Mo -4.50 -2.61 -8.91; N 6.00 3.47 8.50; Ti -4.50 -2.61 9.71; Ti 4.49 2.60 9.74; Mo -1.13 -0.66 -11.23; Si 1.19 0.69 -11.29; Si -1.17 1.98 -11.28; Si 1.14 -2.00 -11.28; Si 3.40 1.97 -10.95; Mo 1.11 3.27 -11.15; Mo 3.39 -0.66 -11.15; Si -3.44 0.71 -11.30; Si -1.09 -3.34 -11.30; Si -6.79 -3.93 -8.89; Si -3.42 -1.98 -11.26; Si -5.66 -3.28 -10.97; Mo 5.64 3.27 -11.13"}, "run_times": ["relaxations with the learned potential PET-MAD, which propose the guest's sites, 3 runs (81 to 135 atoms): 40 to 318 s each on 16 vCPUs (AMD EPYC, Intel Xeon).", "r²SCAN relaxation, 11 runs (81 to 135 atoms): 43 to 737 s each on 8 vCPUs (AMD EPYC, Intel Xeon).", "r²SCAN single point, with a search for lower electronic states, in the DFT code, 4 runs (81 atoms): 231 to 467 s each on 8 vCPUs (AMD EPYC).", "PBEsol stresses of the perfect crystal, for its lattice, in the DFT code (3 atoms): 20 s on 16 vCPUs (AMD EPYC).", "PBEsol single point, with a search for lower electronic states, in the DFT code, 4 runs (81 atoms): 78 to 196 s each on 8 vCPUs (AMD EPYC).", "RPBE stresses of the perfect crystal, for its lattice, in the DFT code (3 atoms): 19 s on 16 vCPUs (AMD EPYC).", "RPBE single point, with a search for lower electronic states, in the DFT code, 4 runs (81 atoms): 99 to 208 s each on 8 vCPUs (AMD EPYC).", "r²SCAN single point, with a search for lower electronic states, in the DFT code, 9 runs (135 atoms): 37 to 137 s each on one H200.", "PBEsol single point, with a search for lower electronic states, in the DFT code (135 atoms): 287 s on 16 vCPUs (AMD EPYC).", "PBEsol single point, with a search for lower electronic states, in the DFT code, 3 runs (135 atoms): 19 to 53 s each on one H200.", "RPBE single point, with a search for lower electronic states, in the DFT code (135 atoms): 446 s on 16 vCPUs (AMD EPYC).", "RPBE single point, with a search for lower electronic states, in the DFT code, 5 runs (135 to 432 atoms): 19 to 51 s each on one H100.", "r²SCAN relaxation, 2 runs (135 atoms): 36 to 44 s each on one H200.", "r²SCAN relaxation, 2 runs (135 atoms): 959 to 1,831 s each on 16 vCPUs (AMD EPYC).", "r²SCAN relaxation, 2 runs (135 to 432 atoms): 24 to 41 s each on one H100.", "r²SCAN single point, with a search for lower electronic states, in the DFT code, 3 runs (135 to 432 atoms): 57 to 150 s each on one H100.", "RPBE single point, with a search for lower electronic states, in the DFT code (135 atoms): 67 s on one H200.", "PBEsol single point, with a search for lower electronic states, in the DFT code, 3 runs (135 to 432 atoms): 21 to 65 s each on one H100.", "rev-vdW-DF2 stresses of the perfect crystal, for its lattice, in the DFT code (3 atoms): 36 s on 16 vCPUs (Intel Xeon).", "rev-vdW-DF2 single point, with a search for lower electronic states, in the DFT code, 2 runs (81 atoms): 99 to 112 s each on 8 vCPUs (AMD EPYC).", "rev-vdW-DF2 single point, with a search for lower electronic states, in the DFT code, 2 runs (432 atoms): 23 to 34 s each on one H100."]}